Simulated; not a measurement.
{"formula": "Ag2CuInF6", "space_group": "P2_1/c", "property": "band gap", "method": {"name": "HSE06, without phonons or spin–orbit coupling", "program": "dft", "known_error": "In our tests on 80 compounds of Cu or Ag, HSE06 missed the measured gap by 0.35 eV on average, and was usually too narrow."}, "notes": ["HSE06's band edges were sought on its k-mesh, at points where the ground state's bands lie at or near their edges, and where its own levels pointed to a narrower gap. So a place that symmetry doesn't fix is usually taken from those bands, and is only rough.", "HSE06 with spin–orbit coupling isn't set up here for magnets.", "Spin–orbit coupling, which is left out, may change this gap.", "Coordinates of k are in the reciprocal axes of the conventional cell.", "The remaining notes are on the crystal's structure and ground state.", "Without a U, r²SCAN can turn an insulating oxide or halide with moments into a metal.", "r²SCAN can give a metal moments that are too large, or that the real one lacks, and can choose the wrong order."], "caution": "Some of these results are doubtful; see the notes after them.", "structure": {"cell": {"a": 5.822, "b": 6.014, "c": 9.68, "beta": 125.7}, "sites": [["Ag", "4e", 0.2294, 0.0584, 0.7487], ["Cu", "2a", 0, 0, 0], ["In", "2d", 0.5, 0, 0.5], ["F", "4e", 0.1575, 0.1891, 0.4509], ["F", "4e", 0.2638, 0.7105, 0.4482], ["F", "4e", 0.3458, 0.0276, 0.2412]], "relaxed_in": "r²SCAN", "starting_structure": "a calculated one from the Alexandria database"}, "values": {"band_gap_eV": 0.44, "gap_type": "indirect", "valence_top_at": "near k = (0.31, 0.31, −0.33)", "conduction_bottom_at": "Γ", "least_direct_gap_eV": 0.65, "least_direct_gap_at": "near k = (0, 0.11, 0)", "band_gap_with_spin_orbit_eV": null}, "ground_state": {"method": "r²SCAN", "program": "dft", "energy_above_hull_meV_per_atom": 126, "band_gap_eV": 0.0, "magnetic_order": "ferromagnetic", "kind_of_order_is_decided_in_this_method": false}, "notes_on_the_results": {"notes": ["HSE06 loses the moments that r²SCAN has, so its result is for a state without any.", "The remaining notes are on the crystal's structure and ground state.", "Started from a learned potential's guess instead, DFT relaxes the crystal into another form, with space group P2_1/c and 13.83 Å³ per atom, which is 4 meV per atom lower.", "The magnetic order is undecided, since the lowest states are too close to rank with confidence."]}, "run_times": {"this_property": ["HSE06 single point with band energies, 3 runs (20 atoms, 60 k-points, spin-polarised): from 85 s to 2.2 min (both of those: bands at 10 k-points) on 16 vCPUs (AMD EPYC), summing to 5.1 min.", "PBEsol+U single point (20 atoms, 12 k-points, spin-polarised): 9 s on 4 vCPUs (AMD EPYC).", "HSE06 single point (20 atoms, 60 k-points, spin-polarised): 73 s on 16 vCPUs (AMD EPYC).", "Together these used 1.7 vCPU-hours."]}}